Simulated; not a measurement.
{"material": "amorphous SiO₂/largely crystalline HfO₂ with an oxide layer of 50% Al and 50% Ta", "family": "dipole layers between amorphous silica and largely crystalline hafnia", "design": {"dopant": "Ta", "codopant": "Al", "share": 50}, "added_cations_1e14_per_cm2": {"Al": 3.63, "Ta": 3.63}, "method": "Learned potentials made this structure. NEP89 quenched the two films, and PET-MAD relaxed them, and then, with every mass set to 25 u, melted the middle of the stack at 5000 K, held it at 3200 K for 4.5 ps, cooled it to 1400 K in 9 ps and then to 100 K, and relaxed it. r²SCAN at 500 eV (PAW, Γ point, dipole correction) then relaxed it for up to 12 steps, towards 0.12 eV/Å. Atoms tagged 0 stayed where the potentials put them, and those tagged 2 moved as one body. The undoped stacks' and crystalline oxides' values were calculated beforehand in the DFT code, with the same PAW files. A threshold shift is the vacuum step of a blank, which is the same stack with a layer of HfO₂, less this stack's.", "check_against_measurements": "This method missed its check: for six elements, differences between mean shifts were 0.32 V off, where 0.25 was allowed and predicting no change gives 0.44. That supports a large change's direction, and not its size. The other quantities are unchecked. Measured with Al alone, in other stacks: +40 mV for each 10¹⁴/cm² (Suarez-Segovia et al., IEEE Electron Device Letters), and +0.12 V for 0.56 nm of its oxide (Zheng et al., IEEE Transactions on Electron Devices, 2022).", "limits": "There is no silicon channel, gate metal or fixed charge, and the layer was put at the interface by hand. The potentials have no explicit long-range electrostatics. PET-MAD's energies favour large dipoles more than r²SCAN's do, so it probably exaggerates differences between layers. The slab's free faces can set its gap. The melt's height is fixed by an assumed volume for each oxide, which the added thickness mostly repeats.", "note": "This is one small glass. Its step scatters from glass to glass by 0.6 to 1.2 V, depending on the layer, so only the mean of many is a prediction. A state's shares are as the DFT code divides it among the atoms, and another division would give other shares.", "zero_of_the_shifts": "The blank only adds HfO₂ to HfO₂, which should shift nothing, yet its vacuum step lies 0.26 ± 0.05 V from that of the stack with no layer, for an unknown cause. So the zero of these shifts is unsure by about that much, and those from the blank were mostly more negative than the measured ones.", "threshold_shift_of_all_cells_V": {"mean": 0.101, "standard_error": 0.066, "cells": 125, "mean_from_the_stack_with_no_layer": 0.368}, "r2SCAN": {"vacuum_step_hafnia_less_silica_eV": -2.031, "slab_gap_eV": 4.292, "highest_filled_state_shares": {"Si": 0.01, "O": 0.94, "Hf": 0.03, "Ta": 0.01, "Al": 0.01}, "lowest_empty_state_shares": {"Si": 0.02, "O": 0.36, "Hf": 0.08, "Ta": 0.53, "Al": 0.0}, "threshold_shift_V": 0.659, "largest_force_left_eV_per_angstrom": 0.081, "dopants": {"Al": {"effective_coordination_number": 3.86, "oxygen_bond_angstrom": 1.751, "share_of_its_oxygens_on_Si": 0.27, "share_of_its_oxygens_on_Hf": 0.53}, "Ta": {"effective_coordination_number": 4.19, "oxygen_bond_angstrom": 1.876, "share_of_its_oxygens_on_Si": 0.38, "share_of_its_oxygens_on_Hf": 0.25}}, "Si_O_Si_bridges": 43, "oxygens_on_one_Si": 10, "O_O_bonds": 0}, "structure_from_the_learned_potentials": {"cell_angstrom": [10.5, 10.5, 29.0], "elements": "Si Si Si O Si O Si O O O O Si Si Si Si O O Si O Si Si O O Si O Si O O Si O O Si O Si O Si Si O Si Si Si O O O O O O O O Si O O O O Si O O O O O O O O O O O O O O O O O O Hf Hf O O O O O O O O O Hf O O O O O O O O Hf O O O Hf O Hf O O Hf O Hf Hf Hf O O O Hf O O Hf Hf O O Hf O O Hf Hf O O O Hf Hf O O Hf Hf O Hf O O O O Hf Hf O O Hf O O Ta O Ta O O Al O Al Al O O O O Ta O O Ta O Al O O O O O", "tags": "101111000111011101011101101001101000010001110000010101001001000001010111211112112111222122212111221211221122222222112222112121111211212112121221111111111111111111111111", "positions_angstrom": [[0.147, 4.61, 13.469], [4.583, 10.281, 6.109], [4.548, 6.306, 10.467], [4.284, 9.603, 11.971], [0.119, 9.202, 11.752], [8.318, 3.929, 10.074], [7.96, 3.932, 8.495], [3.571, 0.845, 5.351], [2.392, 4.998, 7.613], [2.8, 1.19, 12.452], [5.769, 6.949, 9.615], [7.074, 8.531, 14.808], [2.43, 1.911, 5.868], [3.002, 10.445, 11.39], [4.446, 3.204, 10.355], [9.758, 0.014, 12.11], [4.439, 0.126, 7.712], [1.319, 3.404, 11.145], [9.932, 1.533, 7.368], [9.418, 4.91, 10.762], [9.43, 1.339, 11.266], [4.568, 6.984, 11.924], [4.771, 2.489, 8.89], [4.756, 8.299, 12.836], [4.877, 4.734, 10.471], [3.667, 1.329, 8.514], [3.145, 6.493, 9.709], [2.744, 3.464, 5.44], [8.448, 7.494, 6.666], [8.324, 7.432, 15.087], [2.459, 3.041, 15.115], [3.612, 7.319, 6.396], [1.557, 5.582, 16.79], [7.721, 10.218, 5.928], [0.664, 5.128, 5.747], [2.115, 6.365, 8.445], [6.062, 6.389, 8.135], [0.381, 2.082, 11.185], [2.249, 4.91, 5.988], [8.604, 1.15, 8.221], [9.87, 1.815, 5.764], [2.802, 3.202, 10.538], [10.113, 8.728, 10.287], [8.984, 6.379, 10.248], [9.361, 3.34, 5.426], [0.924, 1.578, 5.299], [7.606, 2.42, 8.036], [9.434, 7.773, 7.944], [8.337, 8.736, 5.626], [9.909, 7.414, 9.415], [4.711, 6.505, 7.274], [3.178, 0.566, 9.897], [7.852, 10.403, 7.54], [1.456, 4.042, 12.653], [9.651, 4.77, 6.17], [9.295, 4.494, 7.742], [0.736, 6.595, 9.138], [6.132, 10.405, 5.582], [3.072, 6.178, 5.34], [8.243, 2.098, 12.05], [4.128, 8.732, 5.81], [7.008, 7.414, 7.36], [8.808, 6.131, 5.836], [6.715, 4.896, 8.124], [2.352, 7.602, 7.406], [10.353, 8.162, 12.912], [8.712, 0.802, 5.184], [8.44, 4.904, 16.113], [2.51, 1.845, 7.495], [8.958, 0.93, 9.766], [6.31, 8.479, 13.374], [0.41, 4.435, 10.289], [8.633, 1.647, 23.742], [2.969, 4.331, 16.493], [8.263, 10.219, 19.686], [4.577, 5.13, 20.119], [7.155, 8.604, 19.816], [8.603, 3.398, 21.788], [1.783, 3.368, 18.029], [2.056, 5.041, 19.92], [0.948, 8.633, 23.816], [2.914, 8.665, 16.797], [7.19, 1.624, 19.947], [4.387, 3.544, 17.963], [4.757, 5.136, 22.272], [8.636, 8.64, 23.752], [8.6, 10.387, 21.796], [0.27, 8.379, 15.88], [5.877, 3.389, 21.976], [3.387, 1.64, 23.754], [8.606, 6.898, 21.786], [6.949, 3.367, 18.061], [0.633, 6.892, 21.987], [3.12, 3.353, 19.688], [1.462, 0.824, 16.733], [9.603, 6.82, 17.917], [3.388, 8.631, 23.742], [7.347, 6.889, 23.368], [1.962, 1.726, 19.864], [10.013, 5.144, 22.273], [6.754, 4.577, 12.715], [7.25, 5.122, 19.951], [7.341, 3.393, 23.368], [3.354, 6.869, 21.794], [8.322, 7.001, 19.7], [3.153, 10.492, 19.72], [10.013, 8.639, 22.285], [3.347, 10.392, 21.797], [3.348, 3.38, 21.788], [3.386, 5.127, 23.748], [10.013, 1.641, 22.28], [0.946, 1.642, 23.81], [0.943, 5.141, 23.806], [7.344, 10.391, 23.376], [3.261, 6.826, 19.666], [4.107, 5.643, 15.5], [0.625, 3.391, 21.99], [2.098, 10.387, 23.386], [6.197, 8.637, 23.8], [0.626, 10.388, 22.002], [8.418, 3.352, 19.657], [5.868, 5.114, 18.501], [6.192, 5.14, 23.798], [9.793, 3.531, 18.093], [8.633, 5.148, 23.739], [0.589, 5.2, 18.517], [5.802, 1.7, 18.474], [6.996, 0.277, 17.814], [9.331, 9.807, 17.912], [2.096, 6.883, 23.379], [0.467, 8.551, 17.798], [4.295, 6.491, 17.913], [4.756, 1.641, 22.278], [4.085, 0.485, 17.951], [6.194, 1.646, 23.801], [1.462, 9.992, 18.872], [4.032, 8.658, 20.084], [4.764, 8.635, 22.276], [0.565, 1.659, 18.27], [5.872, 10.39, 21.992], [9.72, 1.566, 19.952], [2.097, 3.387, 23.377], [5.879, 6.885, 21.977], [10.209, 3.372, 14.475], [4.151, 7.456, 15.982], [1.705, 9.517, 11.533], [3.426, 1.82, 14.106], [4.535, 1.707, 20.129], [9.462, 4.821, 12.371], [8.343, 6.516, 16.651], [9.757, 5.173, 20.138], [10.206, 7.531, 14.486], [2.955, 10.451, 16.668], [0.303, 5.909, 14.353], [9.289, 1.535, 16.67], [7.735, 9.931, 15.183], [1.481, 7.189, 18.906], [6.656, 2.867, 12.836], [5.919, 8.09, 15.916], [5.041, 2.615, 14.038], [8.87, 3.158, 15.735], [3.87, 8.067, 14.193], [8.316, 0.07, 16.667], [7.089, 6.579, 17.861], [5.329, 2.414, 11.452], [7.498, 2.587, 14.708], [3.729, 0.352, 15.144], [9.703, 8.59, 20.136]]}, "structure_after_r2SCAN": {"cell_angstrom": [10.5, 10.5, 29.0], "elements": "Si Si Si O Si O Si O O O O Si Si Si Si O O Si O Si Si O O Si O Si O O Si O O Si O Si O Si Si O Si Si Si O O O O O O O O Si O O O O Si O O O O O O O O O O O O O O O O O O Hf Hf O O O O O O O O O Hf O O O O O O O O Hf O O O Hf O Hf O O Hf O Hf Hf Hf O O O Hf O O Hf Hf O O Hf O O Hf Hf O O O Hf Hf O O Hf Hf O Hf O O O O Hf Hf O O Hf O O Ta O Ta O O Al O Al Al O O O O Ta O O Ta O Al O O O O O", "tags": "101111000111011101011101101001101000010001110000010101001001000001010111211112112111222122212111221211221122222222112222112121111211212112121221111111111111111111111111", "positions_angstrom": [[0.067, 4.526, 13.494], [4.583, 10.281, 6.109], [4.55, 6.247, 10.446], [4.242, 9.525, 11.921], [0.092, 9.165, 11.735], [8.312, 3.912, 10.073], [7.96, 3.932, 8.495], [3.571, 0.845, 5.351], [2.392, 4.998, 7.613], [2.758, 1.112, 12.418], [5.762, 6.932, 9.62], [6.986, 8.393, 14.742], [2.43, 1.911, 5.868], [2.967, 10.387, 11.347], [4.45, 3.17, 10.375], [9.773, -0.005, 12.124], [4.439, 0.126, 7.712], [1.308, 3.381, 11.168], [9.932, 1.533, 7.368], [9.412, 4.88, 10.77], [9.429, 1.308, 11.26], [4.514, 6.888, 11.913], [4.771, 2.489, 8.89], [4.687, 8.217, 12.784], [4.92, 4.689, 10.474], [3.667, 1.329, 8.514], [3.148, 6.44, 9.7], [2.744, 3.464, 5.44], [8.448, 7.494, 6.666], [8.248, 7.319, 15.017], [2.404, 2.855, 15.093], [3.612, 7.319, 6.396], [1.468, 5.426, 16.731], [7.721, 10.218, 5.928], [0.664, 5.128, 5.747], [2.115, 6.365, 8.445], [6.062, 6.389, 8.135], [0.374, 2.058, 11.159], [2.249, 4.91, 5.988], [8.604, 1.15, 8.221], [9.87, 1.815, 5.764], [2.807, 3.193, 10.591], [10.05, 8.717, 10.282], [8.992, 6.354, 10.261], [9.361, 3.34, 5.426], [0.924, 1.578, 5.299], [7.606, 2.42, 8.036], [9.434, 7.773, 7.944], [8.337, 8.736, 5.626], [9.897, 7.396, 9.413], [4.711, 6.505, 7.274], [3.163, 0.55, 9.881], [7.852, 10.403, 7.54], [1.393, 3.969, 12.701], [9.651, 4.77, 6.17], [9.295, 4.494, 7.742], [0.745, 6.606, 9.157], [6.132, 10.405, 5.582], [3.072, 6.178, 5.34], [8.237, 2.056, 12.046], [4.128, 8.732, 5.81], [7.008, 7.414, 7.36], [8.808, 6.131, 5.836], [6.715, 4.896, 8.124], [2.352, 7.602, 7.406], [10.332, 8.116, 12.89], [8.712, 0.802, 5.184], [8.143, 4.762, 15.978], [2.51, 1.845, 7.495], [8.955, 0.906, 9.763], [6.238, 8.383, 13.308], [0.418, 4.434, 10.318], [8.476, 1.44, 23.644], [2.883, 4.185, 16.43], [8.089, 10.033, 19.584], [4.445, 4.924, 20.022], [7.004, 8.418, 19.767], [8.446, 3.191, 21.689], [1.624, 3.186, 17.948], [1.925, 4.848, 19.832], [0.792, 8.426, 23.717], [2.842, 8.459, 16.738], [7.027, 1.431, 19.878], [4.258, 3.341, 17.875], [4.601, 4.928, 22.174], [8.48, 8.432, 23.653], [8.444, 10.179, 21.697], [0.171, 8.285, 15.848], [5.721, 3.181, 21.877], [3.231, 1.432, 23.656], [8.449, 6.69, 21.688], [6.822, 3.167, 17.977], [0.476, 6.684, 21.888], [2.969, 3.153, 19.597], [1.394, 0.636, 16.637], [9.465, 6.605, 17.814], [3.232, 8.423, 23.644], [7.19, 6.681, 23.27], [1.826, 1.528, 19.781], [9.856, 4.936, 22.175], [6.714, 4.457, 12.891], [7.108, 4.924, 19.872], [7.185, 3.186, 23.27], [3.197, 6.662, 21.696], [8.172, 6.813, 19.608], [3.002, 10.292, 19.626], [9.856, 8.431, 22.187], [3.191, 10.185, 21.699], [3.192, 3.172, 21.69], [3.23, 4.919, 23.65], [9.857, 1.434, 22.182], [0.79, 1.434, 23.712], [0.787, 4.934, 23.708], [7.188, 10.183, 23.278], [3.129, 6.622, 19.564], [3.998, 5.47, 15.374], [0.469, 3.184, 21.891], [1.941, 10.179, 23.287], [6.041, 8.429, 23.701], [0.47, 10.181, 21.904], [8.286, 3.16, 19.554], [5.75, 4.917, 18.414], [6.036, 4.932, 23.699], [9.592, 3.437, 17.91], [8.477, 4.94, 23.64], [0.462, 5.033, 18.425], [5.658, 1.508, 18.394], [6.865, 0.114, 17.721], [9.122, 9.555, 17.823], [1.94, 6.676, 23.28], [0.294, 8.365, 17.768], [4.17, 6.263, 17.812], [4.6, 1.433, 22.18], [3.957, 0.273, 17.877], [6.038, 1.439, 23.703], [1.284, 9.832, 18.787], [3.879, 8.455, 19.99], [4.608, 8.427, 22.177], [0.464, 1.452, 18.142], [5.716, 10.182, 21.893], [9.574, 1.403, 19.818], [1.94, 3.18, 23.278], [5.722, 6.678, 21.879], [10.131, 3.322, 14.545], [4.065, 7.274, 15.882], [1.678, 9.448, 11.476], [3.393, 1.647, 14.094], [4.384, 1.498, 20.042], [9.405, 4.74, 12.378], [8.185, 6.358, 16.558], [9.62, 4.945, 20.043], [10.122, 7.458, 14.442], [2.864, 10.23, 16.566], [0.223, 5.844, 14.351], [9.231, 1.343, 16.668], [7.608, 9.806, 15.108], [1.339, 7.004, 18.854], [6.639, 2.746, 12.889], [5.849, 7.878, 15.837], [5.03, 2.395, 14.083], [8.782, 3.044, 15.791], [3.791, 7.967, 14.134], [8.202, -0.072, 16.587], [6.958, 6.416, 17.809], [5.311, 2.356, 11.477], [7.485, 2.332, 14.734], [3.683, 0.142, 15.082], [9.562, 8.377, 20.022]]}, "run_times": ["melt and quench of 2 cells with the learned potential PET-MAD, 64 runs (168 atoms): 2,241 to 5,120 s each on 4 vCPUs (AMD EPYC, Intel Xeon).", "r²SCAN relaxation, 128 runs (168 atoms): 85 to 1,260 s each on 16 vCPUs (AMD EPYC, Intel Xeon).", "HSE06 single point, 3 runs (168 atoms): 426 to 1,190 s each on 16 vCPUs (AMD EPYC, Intel Xeon)."]}